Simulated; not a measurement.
{"formula": "ZnNiMnTe3", "space_group": "P2_1/m", "property": "relaxed structure and formation energy", "method": {"name": "r²SCAN+rVV10", "program": "dft", "known_error": "On layered crystals in our tests, it missed measured formation enthalpies by 0.08 eV per atom and volumes by 1.9% on average. Its competing phases and elements may have used any of our builds. Put on one zero, their energies agreed within 0.13 meV per atom in nine of ten, but about one magnetic run in fifty ended in another state."}, "notes": ["A learned potential took the relaxation's first steps, and DFT finished it. No distortion of lower symmetry was looked for, except any that an order of spins or orbitals brings, so the crystal may be unstable against one.", "The values with spin–orbit coupling rest on a further run, with no atom moved and the spins started along c. All the others leave it out.", "The hull is built from a list of measured and predicted phases of these elements, in the same method. Most of those were relaxed by a learned potential and then loosely by DFT, which in a few left the potential's cell as it was.", "In our tests the cohesive energies of 22 transition metals missed by 0.4 eV per atom on average, and a compound carries its elements' errors in proportion.", "The states at the Fermi level are averaged over about 0.1 eV.", "A label such as Te1 counts that element's sites, in the structure's order.", "Our list of phases has no other structure of this formula, so none was compared.", "r²SCAN+rVV10 can give a metal moments that are too large, or that the real one lacks, and can choose the wrong order."], "caution": "Some of these results are doubtful; see the notes after them.", "structure": {"cell": {"a": 7.455, "b": 3.972, "c": 10.216, "beta": 104.04}, "sites": [["Zn", "2e", 0.1154, 0.25, 0.0894], ["Ni", "2e", 0.5473, 0.25, 0.4304], ["Mn", "2e", 0.6772, 0.25, 0.6948], ["Te", "2e", 0.0538, 0.25, 0.8181], ["Te", "2e", 0.2401, 0.25, 0.4982], ["Te", "2e", 0.478, 0.25, 0.175]], "relaxed_in": "r²SCAN+rVV10", "before_relaxation": {"source": "a calculated one from the Open Quantum Materials Database", "space_group": "P2_1/m", "cell": {"a": 7.549, "b": 3.935, "c": 10.334, "beta": 104.72}, "sites": [["Zn", "2e", 0.1133, 0.25, 0.0907], ["Ni", "2e", 0.5483, 0.25, 0.4332], ["Mn", "2e", 0.6844, 0.25, 0.6923], ["Te", "2e", 0.0589, 0.25, 0.8173], ["Te", "2e", 0.2347, 0.25, 0.4891], ["Te", "2e", 0.4741, 0.25, 0.1806]]}}, "values": {"formation_energy_eV_per_atom": -0.361, "energy_above_hull_meV_per_atom": 75, "cohesive_energy_eV_per_atom": 3.29, "band_gap_eV": 0.0, "states_at_fermi_level_per_eV_per_atom": 0.36, "unenhanced_sommerfeld_coefficient_mJ_per_K2_per_mol_of_atoms": 0.84, "density_g_per_cm3": 6.36, "volume_Å3_per_atom": 24.45, "magnetic_order": "ferrimagnetic", "kind_of_order_is_decided_in_this_method": false, "net_moment_μB_per_formula_unit": 3.42, "formation_energy_with_spin_orbit_eV_per_atom": -0.357, "band_gap_with_spin_orbit_eV": 0.0, "states_at_fermi_level_with_spin_orbit_per_eV_per_atom": 0.35, "dimensions_of_bonding": 2, "is_polar": false, "nearest_neighbours_Å": {"Ni–Te": 2.53, "Zn–Te": 2.63, "Ni–Mn": 2.64}, "neighbours": {"Zn": "4 Te (1 at 2.63, 2 at 2.65 and 1 at 2.70 Å), 2 Zn at 2.95 Å and 2 Mn at 3.09 Å [ZnTe₄ tetrahedron, angles 97 to 115°]", "Ni": "4 Te (1 at 2.53, 2 at 2.54 and 1 at 2.55 Å), 2 Ni at 2.64 Å and 3 Mn (1 at 2.64 and 2 at 2.71 Å) [NiTe₄ tetrahedron, angles 103 to 118°]", "Mn": "3 Ni (1 at 2.64 and 2 at 2.71 Å), 5 Te (1 at 2.78, 2 at 2.79 and 2 at 2.97 Å) and 2 Zn at 3.09 Å [1 more Te at 3.39 Å]", "Te1": "3 Zn (2 at 2.65 and 1 at 2.70 Å) and 1 Mn at 2.78 Å", "Te2": "3 Ni (2 at 2.54 and 1 at 2.55 Å) and 2 Mn at 2.97 Å", "Te3": "1 Ni at 2.53 Å, 1 Zn at 2.63 Å and 2 Mn at 2.79 Å"}, "shortest_distances_of_other_pairs_Å": {"Mn–Mn": 3.97}, "lowest_mixture_of_other_formulas": [{"formula": "MnTe", "space_group": "P4/nmm", "share_of_atoms": 0.333, "formation_energy_eV_per_atom": -0.568, "structure_is_from": "our own calculations"}, {"formula": "NiTe", "space_group": "R3m", "share_of_atoms": 0.333, "formation_energy_eV_per_atom": -0.208, "structure_is_by_analogy": true}, {"formula": "ZnTe", "space_group": "F-43m", "share_of_atoms": 0.333, "formation_energy_eV_per_atom": -0.534, "structure_is_from": "the Materials Project"}], "energy_above_that_mixture_meV_per_atom": 75}, "notes_on_the_results": {"notes": ["Through its 4 Te, Zn shares edges with 2 Zn and 2 Mn, and corners with 2 Zn (Zn–Te–Zn 97°), 1 Ni and 1 Mn. Through its 4 Te, Ni shares edges with 2 Ni and 3 Mn, and corners with 1 Zn, 2 Ni (Ni–Te–Ni 103°) and 2 Mn. Through its 5 Te, Mn shares edges with 2 Zn, 3 Ni and 2 Mn, and corners with 1 Zn and 2 Ni.", "The strongest bonds, judged by their lengths, form layers, and the shortest contact between those is Te–Te at 3.85 Å.", "The formation energy is relative to hcp Zn, ferromagnetic fcc Ni, antiferromagnetic δ-Mn (lower in r²SCAN+rVV10 than its usual form) and trigonal Te.", "The MnTe in the mixture lies 12 meV per atom below its usual form, which is in space group P6_3/mmc (COD 1537607).", "The magnetic order is undecided, since the lowest states are too close to rank with confidence."]}, "run_times": {"relaxation_and_ground_state": ["The learned potential PET-OMat, first guess at the structure, which DFT may not use (12 atoms): 9 s on 4 vCPUs (AMD EPYC).", "r²SCAN+rVV10 single point (12 atoms, 30 k-points, spin-polarised): 1.9 min on 4 vCPUs (AMD EPYC).", "r²SCAN+rVV10 relaxation, 4 runs (spin-polarised): from 23 s (12 atoms, 140 k-points, 7 steps) to 2.9 min (24 atoms, 160 k-points, 4 steps) on 16 vCPUs, summing to 4.8 min.", "r²SCAN+rVV10 single point, 23 runs (spin-polarised, light settings): from 8 s (12 atoms, 144 k-points) to 45 s (24 atoms, 84 k-points) on 16 vCPUs, summing to 9.1 min.", "r²SCAN+rVV10 single point with band energies (12 atoms, 320 k-points, bands at 234 k-points, spin-polarised): 45 s on 16 vCPUs (AMD EPYC).", "r²SCAN+rVV10 single point with density of states (12 atoms, 70 k-points, 560-point k-mesh for the density of states, spin-polarised): 37 s on 16 vCPUs (Intel Xeon).", "r²SCAN+rVV10+SOC single point with density of states (12 atoms, 70 k-points, 560-point k-mesh for the density of states): 86 s on 16 vCPUs (AMD EPYC).", "Together these used 4.6 vCPU-hours."]}}